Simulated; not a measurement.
{"formula": "Ag3VS4", "space_group": "P-43m", "property": "infrared spectrum", "method": {"name": "r²SCAN+rVV10, from the harmonic vibrations at Γ and the Born charges, with the response to a field in r²SCAN", "program": "dft", "known_error": "In our tests of r²SCAN on 200 measured infrared and Raman lines of 41 crystals, half of the frequencies were within 1.6% and nine in ten within 7%, soft ones worst, but no intensity was compared with a measurement."}, "notes": ["By symmetry, the optical modes are A1 + E, seen in Raman spectra alone; 4T2, seen in both Raman and infrared spectra; and 2T1, seen in neither.", "Only a few kinds of bond are examined in naming a mode's motion, so it may also stretch others.", "The lines are at their harmonic, transverse frequencies. Stability away from Γ wasn't calculated. Intensities are areas, averaged over directions and for a mole of the formula as it's written. A relative one has the largest as 100, and is null where symmetry forbids the line. Only the main shares of the kinetic energy are given.", "The remaining notes are on the crystal's structure and ground state.", "r²SCAN+rVV10 puts Cu's and Ag's filled d levels too high, so such a compound's gap is typically 0.6 to 1.1 eV too narrow, and can close."], "structure": {"cell": {"a": 5.922}, "sites": [["Ag", "3c", 0, 0.5, 0.5], ["V", "1b", 0.5, 0.5, 0.5], ["S", "4e", 0.2817, 0.2817, 0.2817]], "relaxed_in": "r²SCAN+rVV10", "starting_structure": "a calculated one, made by putting other elements into a structure from the Materials Project or the Crystallography Open Database and relaxing it with the learned potential PET-OMat"}, "values": {"infrared_active_lines": 4, "strongest_line_cm-1": 393, "its_intensity_km_per_mol": 603, "total_intensity_km_per_mol": 658, "highest_polar_longitudinal_frequency_cm-1": 404, "lines": [{"frequency_cm-1": 35, "symmetry": "T1", "relative_intensity": null, "raman_active": false, "kinetic_energy": "Ag 89%"}, {"frequency_cm-1": 107, "symmetry": "T2", "relative_intensity": 0, "raman_active": true, "kinetic_energy": "Ag 95%"}, {"frequency_cm-1": 145, "symmetry": "T2", "relative_intensity": 5, "raman_active": true, "kinetic_energy": "S 37%, V 33%, Ag 30%"}, {"frequency_cm-1": 245, "symmetry": "T1", "relative_intensity": null, "raman_active": false, "kinetic_energy": "S 89%"}, {"frequency_cm-1": 294, "symmetry": "T2", "relative_intensity": 4, "raman_active": true, "kinetic_energy": "S 89%"}, {"frequency_cm-1": 301, "symmetry": "E", "relative_intensity": null, "raman_active": true, "kinetic_energy": "S 100%"}, {"frequency_cm-1": 359, "symmetry": "A1", "relative_intensity": null, "raman_active": true, "kinetic_energy": "S 100%", "motion": "stretches V–S"}, {"frequency_cm-1": 393, "symmetry": "T2", "relative_intensity": 100, "raman_active": true, "kinetic_energy": "V 54%, S 45%", "motion": "stretches V–S"}]}, "ground_state": {"method": "r²SCAN+rVV10", "program": "dft", "energy_above_hull_meV_per_atom": 58, "magnetic_order": "none"}, "notes_on_the_results": {"notes": ["The Born charges, as means over directions and each element's atoms, are 0.29 for Ag, 1.90 for V and −0.69 for S. A line's dipole needn't follow from the mean Born charges, since their principal values run from −1.90 to −0.08 for S. A flat surface's strongest phonon polariton, at which the permittivity is −1, lies at 402 cm⁻¹.", "The remaining notes are on the crystal's structure and ground state.", "The crystal lies 58 meV per atom above another structure of this formula, one from our own calculations in space group Pmn2_1."]}, "run_times": {"this_property": ["r²SCAN+rVV10 finite-difference Γ-point phonons with their ground state (8 atoms, 108 k-points): 33 s on 16 vCPUs (Intel Xeon).", "r²SCAN DFPT permittivity and Born charges with their ground state (8 atoms, 108 k-points, further k-points of its own for the field's response): 45 s on 4 vCPUs (Intel Xeon).", "Together these used 12 vCPU-minutes."]}}